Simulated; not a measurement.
{"formula": "Ca8Sb5As", "space_group": "I-4", "property": "Mössbauer parameters", "of": {"nucleus": "121Sb"}, "method": {"name": "r²SCAN+rVV10", "program": "dft", "known_error": "In our tests its isomer shifts missed 16 measured ones by 0.5 mm/s on average, and its quadrupole couplings missed 83 measured ones of various elements, three of them Sb's, by 10% in the median."}, "notes": ["The parameters are for atoms at rest. Velocities are for the γ ray of 37.13 keV. The coupling is eQVzz, for the ground level's tabulated quadrupole moment Q of −543 mb (Stone, IAEA, INDC(NDS)-0833, 2021). A site's number counts its element's sites in the structure's order.", "The isomer shift is against InSb, from the density at the nucleus by a straight line that is fitted to the measured shifts of 16 sites. In our tests that line put InSb itself at +0.47 mm/s, and not at zero. How well it ranks similar crystals hasn't been tested.", "Spin–orbit coupling is left out, which can move the gradients at and beside Sb. In our tests it moved some heavy elements' by next to nothing, and Bi's in Bi₂Se₃ by over half.", "Where the asymmetry is near 1, the signs and Vzz's axis say little."], "structure": {"cell": {"a": 9.312, "c": 9.396}, "sites": [["Ca", "8g", 0.0709, 0.1884, 0.3013], ["Ca", "8g", 0.0742, 0.3281, 0.956], ["Sb", "2a", 0, 0, 0], ["Sb", "8g", 0.1225, 0.2513, 0.6287], ["As", "2c", 0, 0.5, 0.25]], "relaxed_in": "r²SCAN+rVV10", "starting_structure": "a calculated one from the Alexandria database"}, "values": {"sites": {"Sb1": {"isomer_shift_mm_per_s": 0.84, "quadrupole_coupling_mm_per_s": -2.73, "Vzz_1e21_V_per_m2": 6.22, "asymmetry": 0, "Vzz_axis": "along c"}, "Sb2": {"isomer_shift_mm_per_s": 1.01, "quadrupole_coupling_mm_per_s": 3.25, "Vzz_1e21_V_per_m2": -7.41, "asymmetry": 0.97, "Vzz_axis": "at 25° to its shortest bond (to Ca)"}}, "mean_isomer_shift_mm_per_s": 0.98}, "ground_state": {"method": "r²SCAN+rVV10", "program": "dft", "energy_above_hull_meV_per_atom": 36, "magnetic_order": "none"}, "notes_on_the_results": {"notes": ["By Löwdin's projections, Sb1's valence shell holds 1.60 s and 4.10 p electrons, of which the p orbital along the axis of Vzz holds 1.34 electrons, and the two across it 1.38 each on average; Sb2's valence shell holds 1.59 s and 4.12 p electrons, of which the p orbital along the axis of Vzz holds 1.41 electrons, and the two across it 1.36 each on average. These counts move charge from anions to cations, so they compare only between sites with like neighbours, and to about 0.03 electron. In our tests an imbalance of under 0.2 electron followed the gradient poorly. In a few test crystals an s electron was worth about −19 mm/s of shift, and a p electron +1.", "The remaining notes are on the crystal's structure and ground state.", "The ground state's Fermi level lies about 0.7 eV below a gap of about 1.4 eV, with 2 holes between them for every 14 atoms."]}, "run_times": {"this_property": ["r²SCAN+rVV10 single point with electric field gradients, 2 runs (14 atoms): 18 s (6×6×6 k-mesh) and 35 s (500 k-points) on 16 vCPUs (AMD EPYC).", "r²SCAN+rVV10 single point (14 atoms, 6×6×6 k-mesh): 26 s on 16 vCPUs (AMD EPYC).", "Together these used 21 vCPU-minutes."]}}